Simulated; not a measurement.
{"property": "hyperfine couplings of a paramagnetic defect, as ESR and ENDOR would see them", "host": "silicon", "formula": "Si", "defect": "In on a site of Si next to an interstitial Co", "symbol": "In_Si–Co_i", "charge": 0, "spin_S": "1", "method": "Every coupling is calculated by DFT, and not measured, in the plane-wave PAW program VASP 6.6.1 (a patched build), with the tensors as in Szász, Hornos, Marsman and Gali (Phys. Rev. B 88, 075202). Each is under its method's name: the screened hybrid HSE06; DD-PBE0, an unscreened hybrid with a share of 1/ε∞ = 0.089 of exact exchange (with ε∞ from HSE06 in our DFT code); the meta-GGA r²SCAN; or the GGA PBEsol. With less exact exchange a trapped carrier tends to spread further. The cell has 216 sites, on r²SCAN's lattice from our DFT code, with the Γ point alone, a cutoff of 400 eV and the PAW files Co_pv, In and Si_GW. The starting structure and the spin came from an earlier search over sites, shapes and spins, in r²SCAN and HSE06 in our DFT code. HSE06 relaxed it at that spin, aiming at forces under 0.05 eV/Å. Each method was then made self-consistent at that one structure and spin, from HSE06's orbitals. To show the one k-point's error, which is probably smaller in the hybrids, PBEsol was also run on a 2×2×2 Monkhorst–Pack mesh. The contact term includes VASP's perturbative term for the core's polarisation at Co, which VASP finds with a GGA's potential in every method. It leaves out the frozen core's polarisation at In and Si. No quadrupole coupling is given for In, as the field gradient there depends too much on the PAW file or on spin–orbit coupling. No zero-field splitting is given, since this method can't give one for spins on heavier atoms or on separate anions. The calculation is scalar-relativistic, with no spin–orbit coupling, and so has no g shift and no orbital term. It has no vibrations either. Nuclear spins, moments and abundances are from EasySpin's table, after Stone (IAEA INDC(NDS)-0658 and 0650).", "lab_check": "For transition-metal guests' own nuclei, the method missed its check against 28 measured couplings: HSE06's median error in a coupling's size was 39%, with 8 within 30%. DD-PBE0's was 39%, r²SCAN's 51% and PBEsol's 48%. Even the 16 d³ and d⁵ ions of V to Fe, which have little orbital moment, were all too small in size in HSE06, by 30 to 57%. The 5 d⁷ and d⁸ ions of Co, Ni and Cu, whose orbital term is left out, were all too large, by 15 to 216%. For nuclei other than transition-metal guests' own, the method passed its check against 73 measured couplings of 45 centres: HSE06's median error in a coupling's size was 7%, with 65 within 30%. DD-PBE0's was 7%, r²SCAN's 10% and PBEsol's 19%. HSE06's median error in 16 measured quadrupole couplings' sizes was 8%, and 58 of 71 centres had the point group of their source's model. Signs weren't checked, and many of the measured values were read from abstracts or from others' tables. Another 8 measured centres have no finished calculation.", "known_error": "In tests in HSE06 on a few centres, the largest coupling of the atom with the most spin changed by up to 7% in a cell twice as large (5 centres, in SiC, AlN, Si₃N₄ and HfO₂), by up to 3% with a higher cutoff and finer grids (9 centres), and by under 1% when relaxed further (10). In the first two of those tests, weaker couplings changed by up to 11% and 6%. All of those were at the Γ point. For five more centres in smaller cells of InGaZnO₄, In₂O₃ and ZnO, three of them at a mean-value point, the higher cutoff and finer grids changed none by over 4%. In narrower gaps the spin reaches further, and the errors are larger: for Se⁺ in Si, in PBEsol, 512 sites on a mesh changed the nearest Si's coupling by about 20%, and a weaker one by over a factor of two. Each PAW file was tested on a few small radicals or free ions, against all-electron X2C in PySCF in the same functional, with the coupling's operator by our own code. Each isotope below has VASP's error in a for the worst test with s-like spin, and for the worst with pure p or d spin, whose a comes from polarisation alone, where there was such a test. Those errors are percentages of the all-electron HSE06 value, and a positive one lies on the side away from zero. With p or d spin, much of r²SCAN's and PBEsol's difference from HSE06 in a is this error in the core's treatment, so b and the atoms' spins compare the functionals more fairly. The field gradients weren't tested in that way. Quadrupole couplings of B, Zn, Ga, Ge and In may be somewhat off. Searching 61 defects again, with three times the random moves, found a lower state at 7 of their 183 stable charges (4%).", "definitions": "Couplings are for H = S·A·I, with the state's whole spin S, and include the sign of the isotope's magnetic moment. The isotropic part a is the contact term. The axial part b is half of the dipolar principal value of largest size, so an axial tensor has a + 2b along its axis and a − b across it. At g = 2, 28.0 MHz splits a line by 1 mT. Vzz is the electric field gradient's principal value of largest size, and η is |Vxx − Vyy|/|Vzz|. In the methods other than HSE06, b and Vzz are from the principal values whose axes lie nearest to HSE06's. An atom's spin is the net spin, in electrons, of all the space that is nearer to it than to any other atom, so a vacancy's is shared among its neighbours. The parts by angular momentum are those within its PAW sphere, which misses much of a diffuse orbital and can take in some of a neighbour's. Places are in Å from the defect's middle. They and the axes are in the Cartesian frame of the primitive cell below. A small v is a vacancy.", "notes": ["Spin lies in the d shell of Co. Except in high-spin d⁵ and octahedral d³, the missing orbital term can change its couplings by up to a factor of three, or even their sign."], "structure_in_HSE06": {"in_words": "One Co lies between the sites, with 9 Si at 2.46 to 2.80 Å and 1 In at 2.57 Å. One In lies on a 4-fold site of Si, with 4 Si at 2.47 to 2.59 Å and 1 Co at 2.57 Å. Those two atoms are 2.57 Å apart.", "atoms_as_element_x_y_z_spin": ["Co 0.74 0.74 -0.74 1.81", "In -0.74 -0.74 0.74 0.04", "Si 2.17 -0.66 -2.17 0.02", "Si -0.67 2.17 -2.17 0.02", "Si 2.17 2.17 0.67 0.02", "Si -2.17 -2.17 2.17 0.00", "Si 0.84 -2.05 -0.84 0.00", "Si 0.84 0.84 2.05 0.00", "Si -2.05 0.84 -0.84 0.00", "Si 0.74 0.74 -3.47 -0.01", "Si 0.74 3.47 -0.74 -0.01", "Si 3.48 0.74 -0.74 -0.01"]}, "spin_on_all_atoms_by_element": {"HSE06": {"Co": 1.81, "In": 0.04, "Si": 0.15}, "DD-PBE0": {"Co": 1.58, "In": 0.07, "Si": 0.34}, "r²SCAN": {"Co": 1.63, "In": 0.07, "Si": 0.3}, "PBEsol": {"Co": 1.29, "In": 0.1, "Si": 0.61}, "PBEsol on the mesh": {"Co": 1.33, "In": 0.09, "Si": 0.57}}, "isotopes": {"⁵⁹Co": {"I": "7/2", "γ/2π_MHz/T": 10.077, "Q_barn": 0.42, "natural_abundance_percent": 100.0, "tests_on_radicals": {"with pure d spin": {"all_electron_a_in_HSE06_MHz": -307, "VASP's_error_percent": {"HSE06": 6, "r²SCAN": 34, "PBEsol": 7}}}}, "¹¹⁵In": {"I": "9/2", "γ/2π_MHz/T": 9.386, "Q_barn": 0.77, "natural_abundance_percent": 95.71, "tests_on_radicals": {"with s-like spin": {"all_electron_a_in_HSE06_MHz": 3007, "VASP's_error_percent": {"HSE06": -1, "r²SCAN": 1, "PBEsol": 4}}, "with pure p spin": {"all_electron_a_in_HSE06_MHz": -489, "VASP's_error_percent": {"HSE06": 8, "r²SCAN": 53, "PBEsol": 2}}, "VASP's_error_in_b_in_HSE06_percent": 2}}, "²⁹Si": {"I": "1/2", "γ/2π_MHz/T": -8.465, "natural_abundance_percent": 4.6832, "tests_on_radicals": {"with s-like spin": {"all_electron_a_in_HSE06_MHz": -416, "VASP's_error_percent": {"HSE06": 1, "r²SCAN": -5, "PBEsol": 2}}, "with pure p spin": {"all_electron_a_in_HSE06_MHz": -145, "VASP's_error_percent": {"HSE06": 3, "r²SCAN": -15, "PBEsol": 8}}, "VASP's_error_in_b_in_HSE06_percent": -1}}}, "about_the_shells": "No symmetry was imposed on the runs. The approximate point group has those of the crystal's operations that keep the nearby atoms within 0.07 Å (0.2 Å in a flexible network, if its bonds match), and the main spins and their couplings within 15%, in HSE06 or on a mesh if one was run. Spins and tensors are averaged over it, since the supercell and its k-point often have less symmetry than the defect. Where they split like nuclei by more than that, the group found is too low. A shell is the nuclei of one element that lie about as far from the defect's middle and whose principal values match within about 5% of the largest, by symmetry or by chance. Its values are their mean, and its place, neighbours and axis are those of one of them. Only the defect's own atoms, those with the most spin and the most strongly coupled are given, and none that lies nearly as close to the defect's image in the next cell. The values are for one frozen structure, whose spin can be gathered on fewer atoms than ESR finds. A real centre that hops or tunnels between like distortions shows their average, and one on another of the host's sites may differ.", "approximate_point_group": "C3v", "shells": [{"nucleus": "⁵⁹Co", "count": 1, "role": "the defect's own and the one with the most spin in HSE06", "place_Å": "0.74 0.74 -0.74", "neighbours": "9 Si at 2.46 to 2.80 Å and 1 In at 2.57 Å", "spin_on_each_atom": {"HSE06": 1.811, "DD-PBE0": 1.585, "r²SCAN": 1.631, "PBEsol": 1.286, "PBEsol on the mesh": 1.333}, "spin_in_its_sphere_in_HSE06": {"s": 0.008, "p": 0.008, "d": 1.804}, "isotropic_a_MHz": {"HSE06": -128, "DD-PBE0": -115, "r²SCAN": -98.5, "PBEsol": -95.4, "PBEsol on the mesh": -93.9}, "core's_part_of_a_in_HSE06_MHz": -230, "axial_b_MHz": {"HSE06": 9.14, "DD-PBE0": 12.6, "r²SCAN": 8.82, "PBEsol": 15.9, "PBEsol on the mesh": 17.4}, "principal_values_in_HSE06_MHz": [-137, -137, -110], "axis_of_b_in_HSE06": "0.58 0.58 -0.58", "quadrupole_coupling_eQVzz/h_MHz": {"HSE06": 9.93, "DD-PBE0": 16.4, "r²SCAN": 9.48, "PBEsol": 21.3, "PBEsol on the mesh": 23.6}, "η_in_HSE06": 0.0}, {"nucleus": "¹¹⁵In", "count": 1, "role": "the defect's own", "place_Å": "-0.74 -0.74 0.74", "from_the_nearest_atom_with_the_most_spin_Å": 2.57, "neighbours": "4 Si at 2.47 to 2.59 Å and 1 Co at 2.57 Å", "spin_on_each_atom": {"HSE06": 0.044, "DD-PBE0": 0.071, "r²SCAN": 0.069, "PBEsol": 0.104, "PBEsol on the mesh": 0.094}, "spin_in_its_sphere_in_HSE06": {"s": 0.001, "p": 0.049, "d": -0.005}, "isotropic_a_MHz": {"PBEsol": -24.0, "PBEsol on the mesh": -19.2}, "axial_b_MHz": {"HSE06": -8.18, "DD-PBE0": -13.1, "r²SCAN": -12.9, "PBEsol": -18.6, "PBEsol on the mesh": -16.8}, "principal_values_in_HSE06_MHz": [-17.8, 6.78, 6.78], "axis_of_b_in_HSE06": "0.58 0.58 -0.58"}, {"nucleus": "²⁹Si", "count": 3, "place_Å": "-2.05 0.84 -0.84", "from_the_nearest_atom_with_the_most_spin_Å": 2.8, "neighbours": "3 Si at 2.33 to 2.34 Å, 1 In at 2.59 Å and 1 Co at 2.80 Å", "spin_on_each_atom": {"HSE06": 0.004, "DD-PBE0": 0.026, "r²SCAN": 0.021, "PBEsol": 0.055, "PBEsol on the mesh": 0.048}, "spin_in_its_sphere_in_HSE06": {"s": 0.003, "p": -0.001, "d": 0.001}, "isotropic_a_MHz": {"HSE06": -15.3, "DD-PBE0": -19.5, "r²SCAN": -19.3, "PBEsol": -20.3, "PBEsol on the mesh": -22.2}, "axial_b_MHz": {"HSE06": -0.78, "DD-PBE0": -2.09, "r²SCAN": -1.83, "PBEsol": -3.76, "PBEsol on the mesh": -3.21}, "principal_values_in_HSE06_MHz": [-16.8, -14.6, -14.4], "axis_of_b_in_HSE06": "0.93 -0.25 0.25"}, {"nucleus": "²⁹Si", "count": 3, "place_Å": "3.48 0.74 -0.74", "from_the_nearest_atom_with_the_most_spin_Å": 2.73, "neighbours": "4 Si at 2.36 to 2.39 Å and 1 Co at 2.73 Å", "spin_on_each_atom": {"HSE06": -0.011, "DD-PBE0": -0.005, "r²SCAN": -0.009, "PBEsol": 0.001, "PBEsol on the mesh": 0.002}, "spin_in_its_sphere_in_HSE06": {"s": 0.001, "p": -0.006, "d": 0.002}, "isotropic_a_MHz": {"HSE06": -7.75, "DD-PBE0": -8.77, "r²SCAN": -7.69, "PBEsol": -7.64, "PBEsol on the mesh": -9.37}, "axial_b_MHz": {"HSE06": 0.59, "DD-PBE0": 0.73, "r²SCAN": 0.81, "PBEsol": 0.69, "PBEsol on the mesh": 0.7}, "principal_values_in_HSE06_MHz": [-8.82, -7.86, -6.57]}, {"nucleus": "²⁹Si", "count": 3, "place_Å": "2.17 -0.66 -2.17", "from_the_nearest_atom_with_the_most_spin_Å": 2.46, "neighbours": "4 Si at 2.33 to 2.39 Å and 1 Co at 2.46 Å", "spin_on_each_atom": {"HSE06": 0.019, "DD-PBE0": 0.022, "r²SCAN": 0.026, "PBEsol": 0.021, "PBEsol on the mesh": 0.02}, "spin_in_its_sphere_in_HSE06": {"s": 0.002, "p": 0.015, "d": -0.003}, "isotropic_a_MHz": {"HSE06": -6.24, "DD-PBE0": -4.32, "r²SCAN": -9.77, "PBEsol": -1.65, "PBEsol on the mesh": -2.54}, "axial_b_MHz": {"HSE06": 0.68, "DD-PBE0": 1.03, "r²SCAN": 1.17, "PBEsol": 1.1, "PBEsol on the mesh": 1.06}, "principal_values_in_HSE06_MHz": [-7.59, -6.26, -4.88]}, {"nucleus": "²⁹Si", "count": 6, "place_Å": "-3.36 -0.61 -2.12", "from_the_nearest_atom_with_the_most_spin_Å": 4.53, "neighbours": "4 Si at 2.34 to 2.37 Å", "spin_on_each_atom": {"HSE06": 0.007, "DD-PBE0": 0.012, "r²SCAN": 0.01, "PBEsol": 0.018, "PBEsol on the mesh": 0.016}, "spin_in_its_sphere_in_HSE06": {"s": 0.001, "p": 0.002}, "isotropic_a_MHz": {"HSE06": -4.43, "DD-PBE0": -5.04, "r²SCAN": -5.34, "PBEsol": -4.89, "PBEsol on the mesh": -6.58}, "axial_b_MHz": {"HSE06": -0.44, "DD-PBE0": -0.72, "r²SCAN": -0.66, "PBEsol": -1.08, "PBEsol on the mesh": -0.93}, "principal_values_in_HSE06_MHz": [-5.3, -4.09, -3.88], "axis_of_b_in_HSE06": "0.64 0.59 0.49"}, {"nucleus": "²⁹Si", "count": 3, "place_Å": "-0.63 4.82 0.63", "from_the_nearest_atom_with_the_most_spin_Å": 4.52, "neighbours": "4 Si at 2.35 to 2.36 Å", "spin_on_each_atom": {"HSE06": 0.005, "DD-PBE0": 0.007, "r²SCAN": 0.007, "PBEsol": 0.007, "PBEsol on the mesh": 0.007}, "spin_in_its_sphere_in_HSE06": {"s": 0.001, "p": 0.002}, "isotropic_a_MHz": {"HSE06": -3.94, "DD-PBE0": -4.09, "r²SCAN": -4.43, "PBEsol": -3.6, "PBEsol on the mesh": -4.25}, "axial_b_MHz": {"HSE06": -0.46, "DD-PBE0": -0.6, "r²SCAN": -0.58, "PBEsol": -0.6, "PBEsol on the mesh": -0.61}, "principal_values_in_HSE06_MHz": [-4.86, -3.55, -3.42], "axis_of_b_in_HSE06": "-0.54 0.65 0.54"}, {"nucleus": "²⁹Si", "count": 3, "place_Å": "4.82 2.11 -2.11", "from_the_nearest_atom_with_the_most_spin_Å": 4.51, "neighbours": "4 Si at 2.35 to 2.36 Å", "spin_on_each_atom": {"HSE06": 0.005, "DD-PBE0": 0.006, "r²SCAN": 0.006, "PBEsol": 0.006, "PBEsol on the mesh": 0.006}, "spin_in_its_sphere_in_HSE06": {"s": 0.001, "p": 0.002}, "isotropic_a_MHz": {"HSE06": -3.45, "DD-PBE0": -3.08, "r²SCAN": -3.49, "PBEsol": -1.46, "PBEsol on the mesh": -2.97}, "axial_b_MHz": {"HSE06": -0.41, "DD-PBE0": -0.52, "r²SCAN": -0.51, "PBEsol": -0.53, "PBEsol on the mesh": -0.51}, "principal_values_in_HSE06_MHz": [-4.27, -3.12, -2.98], "axis_of_b_in_HSE06": "0.65 0.54 -0.54"}], "agreement_between_methods": {"about": "Each is against HSE06. The overlap is 1 − Σ|s − s′|/Σ(|s| + |s′|) over all atoms, and is 1 where their spins are the same. The counts and the mean are over the shells above that have a principal value of 5 MHz or more in HSE06, and the mean is of the changes' sizes, in the principal value whose axis lies nearest to that of HSE06's largest.", "DD-PBE0": {"overlap_of_the_atoms'_spins": 0.89, "shells_with_the_same_sign_of_a": "6 of 6", "same_strongest_shell": true, "mean_change_in_the_largest_principal_value_percent": 42}, "r²SCAN": {"overlap_of_the_atoms'_spins": 0.91, "shells_with_the_same_sign_of_a": "6 of 6", "same_strongest_shell": true, "mean_change_in_the_largest_principal_value_percent": 39}, "PBEsol": {"overlap_of_the_atoms'_spins": 0.74, "shells_with_the_same_sign_of_a": "6 of 6", "same_strongest_shell": true, "mean_change_in_the_largest_principal_value_percent": 72}}, "host_crystal": {"space_group": "Fd-3m", "primitive_cell_Å": ["0.0000 2.7221 -2.7221", "-2.7221 -2.7221 0.0000", "0.0000 2.7221 2.7221"], "supercell_matrix": [[-3, -6, -3], [-3, 0, 3], [-3, 0, -3]], "nearest_image_Å": 16.3}, "run_times": ["a rough start in PBEsol or PBEsol+U, an HSE06 relaxation, and the couplings in HSE06 and then in the three other methods, and in PBEsol on a mesh, in VASP (217 atoms): 7,689 s on 32 vCPUs (AMD EPYC)."]}